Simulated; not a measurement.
{"material": "amorphous SiO₂/largely crystalline HfO₂ with an oxide layer of 75% Be and 25% Ca", "family": "dipole layers between amorphous silica and largely crystalline hafnia", "design": {"dopant": "Be", "codopant": "Ca", "share": 25}, "added_cations_1e14_per_cm2": {"Be": 5.44, "Ca": 1.81}, "method": "Learned potentials made this structure. NEP89 quenched the two films, and PET-MAD relaxed them, and then, with every mass set to 25 u, melted the middle of the stack at 5000 K, held it at 3200 K for 4.5 ps, cooled it to 1400 K in 9 ps and then to 100 K, and relaxed it. r²SCAN at 500 eV (PAW, Γ point, dipole correction) then relaxed it for up to 12 steps, towards 0.12 eV/Å. Atoms tagged 0 stayed where the potentials put them, and those tagged 2 moved as one body. The undoped stacks' and crystalline oxides' values were calculated beforehand in the DFT code, with the same PAW files. A threshold shift is the vacuum step of a blank, which is the same stack with a layer of HfO₂, less this stack's.", "check_against_measurements": "This method missed its check: for six elements, differences between mean shifts were 0.32 V off, where 0.25 was allowed and predicting no change gives 0.44. That supports a large change's direction, and not its size. The other quantities are unchecked. No measured shift was compared for Be. No measured shift was compared for Ca.", "limits": "There is no silicon channel, gate metal or fixed charge, and the layer was put at the interface by hand. The potentials have no explicit long-range electrostatics. PET-MAD's energies favour large dipoles more than r²SCAN's do, so it probably exaggerates differences between layers. The slab's free faces can set its gap. The melt's height is fixed by an assumed volume for each oxide, which the added thickness mostly repeats.", "note": "This is one small glass. Its step scatters from glass to glass by 0.6 to 1.2 V, depending on the layer, so only the mean of many is a prediction. A state's shares are as the DFT code divides it among the atoms, and another division would give other shares.", "zero_of_the_shifts": "The blank only adds HfO₂ to HfO₂, which should shift nothing, yet its vacuum step lies 0.26 ± 0.05 V from that of the stack with no layer, for an unknown cause. So the zero of these shifts is unsure by about that much, and those from the blank were mostly more negative than the measured ones. This layer's mean shift is negative from the blank and positive from the stack with no layer, so the calculation doesn't show which way it moves a threshold.", "threshold_shift_of_all_cells_V": {"mean": -0.222, "standard_error": 0.069, "cells": 128, "mean_from_the_stack_with_no_layer": 0.042}, "r2SCAN": {"vacuum_step_hafnia_less_silica_eV": -0.289, "slab_gap_eV": 3.968, "highest_filled_state_shares": {"O": 0.93, "Si": 0.0, "Hf": 0.04, "Be": 0.02, "Ca": 0.0}, "lowest_empty_state_shares": {"O": 0.45, "Si": 0.03, "Hf": 0.5, "Be": 0.01, "Ca": 0.01}, "threshold_shift_V": -0.709, "largest_force_left_eV_per_angstrom": 0.103, "dopants": {"Be": {"effective_coordination_number": 3.5, "oxygen_bond_angstrom": 1.609, "share_of_its_oxygens_on_Si": 0.29, "share_of_its_oxygens_on_Hf": 0.71}, "Ca": {"effective_coordination_number": 5.05, "oxygen_bond_angstrom": 2.365, "share_of_its_oxygens_on_Si": 0.64, "share_of_its_oxygens_on_Hf": 0.64}}, "Si_O_Si_bridges": 43, "oxygens_on_one_Si": 10, "O_O_bonds": 0}, "structure_from_the_learned_potentials": {"cell_angstrom": [10.5, 10.5, 28.0], "elements": "O O Si Si Si Si O Si O O O Si O O O O O O O O Si Si Si Si O O O O O O O Si O O O O O O Si O Si O O O Si Si Si Si O O Si Si Si O O O Si O O O O O O Si Si Si O O O O O O Hf O O O Hf O Hf O O Hf Hf O Hf O O O O Hf O Hf Hf O O O O O O O O O O O O O O O O Hf O O Hf Hf O Hf O O O O Hf Hf Hf O Hf Hf Hf Hf O O O O O O Hf O O O O Hf Hf O O Hf Be Be O O Ca O O O Be O Be Be Be O Ca O", "tags": "0100001111100111010100100100001000100110110110111110111110110001001100001121112222212221222111221122212121111112122221121212122112112221121121211111111111111111", "positions_angstrom": [[1.488, 1.186, 7.202], [3.756, 1.521, 10.124], [5.208, 3.607, 6.546], [2.001, 6.512, 8.767], [0.108, 1.765, 7.896], [2.524, 10.424, 6.976], [0.392, 3.729, 11.244], [8.242, 1.098, 12.316], [3.516, 3.275, 12.081], [6.195, 9.549, 12.712], [7.954, 1.134, 13.922], [10.142, 4.735, 8.196], [2.964, 9.984, 8.494], [10.105, 8.734, 10.271], [4.597, 9.602, 10.545], [9.756, 1.693, 12.203], [0.076, 7.246, 5.402], [7.917, 7.761, 13.728], [6.92, 10.474, 6.414], [5.898, 6.929, 12.409], [5.449, 0.636, 6.748], [6.545, 5.991, 6.687], [4.314, 4.674, 11.871], [3.738, 6.014, 6.411], [5.057, 3.62, 8.162], [6.773, 3.898, 10.043], [7.717, 6.801, 5.931], [5.443, 2.107, 6.069], [2.614, 6.814, 5.578], [1.752, 9.341, 6.044], [1.891, 7.23, 10.234], [5.653, 4.68, 9.225], [9.348, 0.839, 7.387], [1.266, 7.563, 7.77], [7.668, 8.066, 10.958], [9.539, 5.99, 7.375], [3.376, 6.123, 7.996], [3.867, 8.503, 12.932], [9.719, 4.834, 11.043], [9.103, 8.836, 6.517], [4.654, 9.684, 12.167], [0.166, 1.691, 9.539], [10.342, 3.314, 7.416], [7.102, 2.114, 11.778], [7.05, 3.691, 11.584], [9.23, 7.217, 6.331], [3.289, 1.745, 11.653], [6.989, 8.084, 12.438], [4.518, 5.094, 10.316], [9.213, 4.57, 9.517], [0.372, 2.119, 11.1], [4.172, 0.146, 9.373], [4.375, 5.174, 15.539], [9.616, 3.368, 15.152], [10.153, 6.342, 11.306], [1.024, 8.261, 12.583], [0.566, 7.686, 11.132], [7.96, 9.428, 8.611], [1.71, 1.461, 11.709], [8.292, 10.469, 11.156], [6.523, 4.466, 6.12], [3.907, 4.44, 5.983], [3.986, 0.092, 6.228], [8.528, 9.196, 10.17], [1.427, 7.761, 6.154], [8.323, 10.082, 7.185], [5.823, 4.29, 12.488], [3.54, 5.83, 12.667], [5.176, 6.732, 6.22], [1.083, 5.178, 8.807], [6.45, 5.825, 8.338], [5.37, 0.556, 8.368], [7.505, 9.586, 18.268], [9.672, 9.826, 14.384], [7.588, 4.062, 20.776], [0.818, 4.751, 16.458], [4.13, 0.819, 18.072], [7.807, 4.097, 17.619], [7.589, 7.843, 22.154], [0.594, 6.596, 20.573], [4.089, 4.068, 20.785], [5.839, 5.179, 21.059], [4.087, 7.846, 22.16], [9.651, 5.425, 18.775], [5.839, 10.435, 21.067], [0.589, 4.067, 20.785], [9.338, 1.297, 22.547], [2.185, 5.445, 18.997], [2.338, 1.302, 22.555], [4.088, 2.598, 22.178], [5.839, 1.299, 22.545], [4.438, 7.05, 18.521], [7.769, 6.254, 18.189], [1.882, 9.585, 14.541], [2.339, 8.994, 22.591], [2.339, 3.747, 22.598], [4.977, 6.357, 14.673], [0.948, 10.306, 16.683], [9.335, 3.742, 22.596], [0.592, 9.321, 20.775], [4.081, 1.349, 20.592], [3.067, 4.19, 15.336], [2.337, 6.552, 22.538], [3.572, 0.583, 16.181], [7.587, 1.344, 20.59], [0.939, 2.816, 18.125], [0.049, 7.773, 15.258], [5.659, 4.144, 15.674], [1.19, 1.707, 14.818], [5.889, 3.536, 17.544], [3.932, 2.895, 18.09], [4.077, 6.597, 20.574], [8.68, 8.184, 15.618], [0.591, 7.844, 22.16], [5.841, 8.99, 22.586], [2.339, 10.44, 21.072], [7.589, 9.317, 20.768], [2.359, 0.253, 18.924], [5.708, 10.326, 18.933], [4.087, 9.322, 20.775], [2.424, 4.153, 17.601], [0.588, 2.597, 22.179], [0.476, 0.812, 18.369], [9.34, 6.547, 22.527], [1.751, 8.255, 16.397], [9.339, 5.178, 21.059], [2.338, 5.184, 21.064], [1.09, 3.796, 14.692], [5.88, 5.274, 18.874], [5.842, 3.744, 22.597], [6.008, 1.647, 17.14], [6.263, 7.789, 18.373], [5.837, 6.55, 22.525], [0.59, 1.349, 20.592], [7.589, 2.595, 22.175], [7.842, 6.364, 16.15], [9.264, 10.42, 18.972], [9.337, 8.988, 22.585], [0.937, 7.406, 17.875], [9.716, 3.696, 17.22], [9.34, 10.434, 21.068], [4.023, 5.602, 17.091], [7.587, 6.591, 20.571], [9.74, 1.152, 15.116], [0.398, 8.915, 14.085], [4.572, 6.986, 13.24], [9.456, 1.656, 17.044], [1.084, 5.136, 13.389], [7.103, 5.568, 14.186], [8.715, 8.036, 17.8], [7.482, 9.79, 16.283], [3.533, 8.38, 17.477], [2.218, 6.098, 13.573], [8.408, 4.496, 12.027], [2.472, 8.447, 13.666], [2.091, 0.39, 15.47], [0.587, 6.393, 18.939], [2.471, 7.163, 14.658], [5.941, 0.594, 15.159], [4.108, 0.68, 12.608]]}, "structure_after_r2SCAN": {"cell_angstrom": [10.5, 10.5, 28.0], "elements": "O O Si Si Si Si O Si O O O Si O O O O O O O O Si Si Si Si O O O O O O O Si O O O O O O Si O Si O O O Si Si Si Si O O Si Si Si O O O Si O O O O O O Si Si Si O O O O O O Hf O O O Hf O Hf O O Hf Hf O Hf O O O O Hf O Hf Hf O O O O O O O O O O O O O O O O Hf O O Hf Hf O Hf O O O O Hf Hf Hf O Hf Hf Hf Hf O O O O O O Hf O O O O Hf Hf O O Hf Be Be O O Ca O O O Be O Be Be Be O Ca O", "tags": "0100001111100111010100100100001000100110110110111110111110110001001100001121112222212221222111221122212121111112122221121212122112112221121121211111111111111111", "positions_angstrom": [[1.488, 1.186, 7.202], [3.775, 1.515, 10.126], [5.208, 3.607, 6.546], [2.001, 6.512, 8.767], [0.108, 1.765, 7.896], [2.524, 10.424, 6.976], [0.404, 3.659, 11.235], [8.268, 1.018, 12.282], [3.485, 3.205, 12.107], [6.23, 9.44, 12.64], [7.962, 1.057, 13.868], [10.142, 4.735, 8.196], [2.964, 9.984, 8.494], [10.132, 8.682, 10.21], [4.621, 9.569, 10.494], [9.788, 1.611, 12.189], [0.076, 7.246, 5.402], [7.943, 7.609, 13.587], [6.92, 10.474, 6.414], [5.891, 6.834, 12.24], [5.449, 0.636, 6.748], [6.545, 5.991, 6.687], [4.311, 4.583, 11.844], [3.738, 6.014, 6.411], [5.057, 3.62, 8.162], [6.792, 3.886, 10.0], [7.717, 6.801, 5.931], [5.443, 2.107, 6.069], [2.614, 6.814, 5.578], [1.752, 9.341, 6.044], [1.921, 7.213, 10.223], [5.653, 4.68, 9.225], [9.348, 0.839, 7.387], [1.266, 7.563, 7.77], [7.69, 7.982, 10.857], [9.539, 5.99, 7.375], [3.376, 6.123, 7.996], [3.9, 8.413, 12.835], [9.738, 4.779, 11.033], [9.103, 8.836, 6.517], [4.69, 9.607, 12.111], [0.163, 1.65, 9.527], [10.342, 3.314, 7.416], [7.162, 2.037, 11.679], [7.068, 3.612, 11.526], [9.23, 7.217, 6.331], [3.3, 1.677, 11.659], [7.001, 7.963, 12.328], [4.487, 5.016, 10.294], [9.225, 4.523, 9.509], [0.39, 2.051, 11.084], [4.172, 0.146, 9.373], [4.444, 5.026, 15.327], [9.668, 3.22, 14.939], [10.148, 6.299, 11.238], [1.057, 8.188, 12.519], [0.572, 7.635, 11.087], [7.96, 9.428, 8.611], [1.726, 1.369, 11.673], [8.331, 10.39, 11.132], [6.523, 4.466, 6.12], [3.907, 4.44, 5.983], [3.986, 0.092, 6.228], [8.555, 9.138, 10.134], [1.427, 7.761, 6.154], [8.323, 10.082, 7.185], [5.823, 4.175, 12.424], [3.545, 5.757, 12.608], [5.176, 6.732, 6.22], [1.083, 5.178, 8.807], [6.45, 5.825, 8.338], [5.37, 0.556, 8.368], [7.582, 9.414, 18.106], [9.691, 9.729, 14.174], [7.676, 3.856, 20.562], [0.865, 4.614, 16.247], [4.204, 0.686, 17.925], [7.844, 3.956, 17.383], [7.676, 7.636, 21.94], [0.681, 6.39, 20.359], [4.176, 3.861, 20.571], [5.927, 4.972, 20.845], [4.174, 7.639, 21.946], [9.734, 5.249, 18.566], [5.926, 10.228, 20.853], [0.676, 3.86, 20.571], [9.426, 1.09, 22.333], [2.277, 5.281, 18.771], [2.425, 1.095, 22.34], [4.176, 2.391, 21.964], [5.926, 1.092, 22.331], [4.521, 6.854, 18.325], [7.842, 6.085, 18.016], [1.932, 9.526, 14.384], [2.426, 8.788, 22.377], [2.426, 3.54, 22.384], [5.063, 6.259, 14.541], [0.959, 10.237, 16.481], [9.422, 3.536, 22.382], [0.679, 9.114, 20.561], [4.168, 1.142, 20.378], [3.106, 4.099, 15.087], [2.425, 6.345, 22.324], [3.63, 0.448, 16.032], [7.675, 1.138, 20.376], [0.993, 2.702, 17.94], [0.115, 7.72, 15.134], [5.706, 3.961, 15.41], [1.29, 1.624, 14.672], [5.916, 3.42, 17.311], [3.97, 2.748, 17.888], [4.164, 6.39, 20.36], [8.735, 8.046, 15.469], [0.678, 7.638, 21.945], [5.928, 8.784, 22.372], [2.426, 10.234, 20.858], [7.676, 9.11, 20.554], [2.421, 0.071, 18.711], [5.772, 10.143, 18.729], [4.174, 9.115, 20.561], [2.474, 3.999, 17.371], [0.676, 2.391, 21.965], [0.539, 0.71, 18.206], [9.427, 6.34, 22.313], [1.81, 8.197, 16.282], [9.426, 4.971, 20.845], [2.426, 4.978, 20.849], [1.111, 3.708, 14.469], [5.958, 5.096, 18.685], [5.929, 3.537, 22.383], [6.071, 1.525, 17.0], [6.336, 7.608, 18.185], [5.924, 6.343, 22.311], [0.678, 1.142, 20.378], [7.676, 2.389, 21.961], [7.952, 6.198, 15.968], [9.362, 10.243, 18.762], [9.425, 8.781, 22.37], [1.014, 7.295, 17.736], [9.757, 3.566, 17.012], [9.428, 10.228, 20.854], [4.151, 5.379, 16.904], [7.674, 6.384, 20.357], [9.847, 1.021, 14.977], [0.448, 8.846, 13.961], [4.606, 6.9, 13.135], [9.5, 1.545, 16.885], [1.061, 5.149, 13.273], [7.18, 5.417, 14.065], [8.782, 7.865, 17.625], [7.548, 9.64, 16.13], [3.626, 8.179, 17.278], [2.228, 6.049, 13.511], [8.42, 4.421, 12.0], [2.516, 8.367, 13.573], [2.166, 0.309, 15.306], [0.671, 6.227, 18.741], [2.539, 7.099, 14.573], [5.992, 0.459, 15.046], [4.143, 0.6, 12.573]]}, "run_times": ["melt and quench of 2 cells with the learned potential PET-MAD, 64 runs (160 atoms): 3,147 to 11,234 s each on 4 vCPUs (AMD EPYC, Intel Xeon).", "r²SCAN relaxation, 128 runs (160 atoms): 100 to 1,109 s each on 16 vCPUs (AMD EPYC, Intel Xeon).", "HSE06 single point, 4 runs (160 atoms): 388 to 697 s each on 16 vCPUs (AMD EPYC, Intel Xeon)."]}